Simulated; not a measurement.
{"film": "amorphous SiO₂ with one OH group to six Si", "guest": "Ag", "charge": "+1", "method": "Plane-wave PAW DFT in our DFT code, at Γ, in fixed periodic cells with one added atom of the guest. Many starts were proposed by a learned potential, and r²SCAN found every structure here, with a cutoff of 330 eV, coarse grids and a held total spin. Energies are single points at those structures, with a free spin and the program's search for lower electronic states, in r²SCAN, r²SCAN+rVV10 and PBEsol at 570 eV, and in HSE06 and DD-PBE0 at 510 eV. (The cutoffs are smooth, and the program's warnings quote their upper ends, 10% higher.) Another method may prefer another site, spin or path than r²SCAN's. DD-PBE0 is PBE0 with 1/ε∞ of exact exchange, here 0.47. A full shell with a wide gap was tested for a magnetic state only in r²SCAN. There is no spin–orbit coupling, and no thermal or zero-point term. A cell's highest filled and lowest empty Kohn–Sham levels are given where they lie at the guest, shifted for its images, which can put them outside the gap.", "cells": "The film is modelled by 5 periodic cells, with no surface, which were chosen from 12 for a low energy and a wide gap. Each was built from chosen groups, with no dangling bond, by Wooten, Winer and Weaire's bond switching on our own rough springs, at a chosen 2.15 g/cm³, so its chemistry is assumed, and a deposited film has more defects. The learned potential PET-MAD-S 1.6 then relaxed each, with or without a brief anneal, and kept whichever of 60 or more local disturbances lowered it, and r²SCAN+rVV10 relaxed it to zero stress. This record uses 3 of them.", "check_against_measurements": "This film and charge haven't been checked. In the method's main check, which it missed, singly charged ions' barriers in SiO₂ and As₂Se₃ were about a quarter too low. Six looser comparisons were from 56% too low to 31% too high, and four disputed or doubtful measurements were missed by factors of 2 to 9.", "known_errors": "Cells' barriers scatter by a median 21% of their mean. A missed chain leaves a barrier too high, and a missed site too low. Searched twice as hard from another seed, 11 barriers under 2.8 eV moved by a mean of 7% (37% at worst). Higher ones are usually too high: 11 moved by a mean of 12% (39% at worst), mostly downwards. The RPA, at r²SCAN's structures, differed from 113 full shells' barriers by a mean of 4%, and VASP's r²SCAN from 14 barriers by 1%. In cells four times as large, 9 barriers at charge +1 moved by a mean of 1.4%, and 3 other saddles weren't found again. Real films have rarer and deeper traps, and other defects, than a few small cells do.", "film_alone": {"atoms_in_a_cell": {"Si": 36, "O": 75, "H": 6}, "density_g_per_cm3": 2.2, "r²SCAN_permittivity_at_Γ_as_a_median_of_three_cells": {"static": 3.94, "optical": 2.13}, "gap_at_Γ_eV": {"r²SCAN": 6.36, "r²SCAN+rVV10": 6.23, "PBEsol": 5.64, "HSE06": 7.5, "DD-PBE0": 10.59}}, "definitions": "A cell's barrier is the highest top on the lowest chain of hops found that takes the guest from its lowest site to a site at least 10 Å away, and counts from the lowest site. The search, in r²SCAN, pulled the guest from the low sites in many directions, ran elastic bands between some of them, converged the saddles that mattered, and relaxed to both sides of each. The other methods were run only at the first site and r²SCAN's one or two highest tops, so they can miss their own highest. It's that atom's own barrier, with no field and no other defect. The charge is the whole cell's, and the barrier has no correction for its images. The film's strain energy is that of its atoms as they stand, with the guest taken away, over the untouched film. Its lasting change compares the last site with the first, each emptied and relaxed. Two of the film's atoms count as bonded up to 0.33 Å over their covalent radii's sum, unless both are Si, Ge, B or P and they share two or more N, O or C neighbours. A bond is listed as broken or made only if their distance also changes by over 0.5 Å, and a metal's contacts with metals, Si or Ge aren't listed.", "this_charge's_mean_energy_over_the_stablest_at_mid-gap_eV": {"r²SCAN": 0.0, "HSE06": 0.0}, "mean_barrier_eV": {"r²SCAN": 0.65, "r²SCAN+rVV10": 0.68, "PBEsol": 0.57, "HSE06": 0.56, "DD-PBE0": 0.61}, "methods_spread_percent_of_r²SCAN's": 18, "methods_agree_on_the_cells'_order": false, "rates": {"about": "log₁₀ of the rate a second of such a move, from each method's mean barrier, with an assumed prefactor of 10¹³ a second, no field, and the film and the charge unchanged. An error of 0.2 eV is 1.5 powers of ten at 400 °C.", "100 °C": {"r²SCAN": 4.2, "r²SCAN+rVV10": 3.8, "PBEsol": 5.3, "HSE06": 5.4, "DD-PBE0": 4.8, "r²SCAN's_slowest_and_fastest_cells": [3.4, 4.7]}, "400 °C": {"r²SCAN": 8.1, "r²SCAN+rVV10": 7.9, "PBEsol": 8.7, "HSE06": 8.8, "DD-PBE0": 8.4, "r²SCAN's_slowest_and_fastest_cells": [7.7, 8.4]}}, "by_cell": {"cell 1": {"search": "596 pulls and 35 bands met 73 sites and 39 converged saddles, in 14,675 force calls, until nothing was left to try.", "barrier_eV": {"r²SCAN": 0.61, "r²SCAN+rVV10": 0.64, "PBEsol": 0.53, "HSE06": 0.55, "DD-PBE0": 0.51, "RPA on r²SCAN's orbitals, at Γ only, with a screening cutoff of 400 eV": 0.55}, "r²SCAN": {"lowest_site": {"film's_bonds_changed": "none", "neighbours_Å": "O 2.37, O 2.42", "guest's_Bader_charge_e": 0.76, "cell's_moment_μB": 0, "highest_filled_level": {"over_the_film's_valence_edge_eV": -0.26, "share_on_the_guest": 0.7}, "film's_strain_energy_eV": 0.39, "atoms_within_3.6_Å_of_the_guest_xyz": "O -0.76 2.05 -0.92; O -0.33 -1.64 -1.76; H -0.98 2.54 -0.09; O 2.08 1.70 0.53; O 1.09 0.52 2.49; O 2.45 -1.26 -0.37; O -2.14 -1.12 1.43; O 2.08 0.69 -1.90; H 0.08 -1.51 -2.63; O -2.67 0.50 -1.68; Si -0.38 -3.12 -1.07; O 0.81 -3.28 0.01; Si 2.63 1.91 -0.96; Si -2.03 1.97 -1.95; Si 1.97 1.84 2.13; Si 2.81 -0.77 -1.87"}, "highest_top": {"distance_from_the_lowest_site_Å": 5.4, "film's_bonds_changed_since_then": "none", "neighbours_Å": "O 2.12, O 2.17", "guest's_Bader_charge_e": 0.73, "cell's_moment_μB": 0, "highest_filled_level": {"over_the_film's_valence_edge_eV": -0.16, "share_on_the_guest": 0.69}, "film's_strain_energy_eV": 0.86, "atoms_within_3.6_Å_of_the_guest_xyz": "O -1.51 -1.36 0.61; O 1.02 1.92 0.03; H -1.70 -1.48 1.55; O -1.61 -1.60 -1.89; O 2.73 0.27 1.16; O 0.82 -2.86 -0.70; Si 0.46 2.86 -1.23; Si 2.55 1.79 0.64; Si -2.13 -2.33 -0.56; O 0.73 1.96 -2.53; H 3.07 -1.20 -0.16; O -0.45 -1.37 3.01; O -0.60 1.25 3.05; H 1.79 -2.76 -0.62; O 1.86 -2.01 1.99; O -1.10 3.13 -1.04"}, "hops": [{"top_eV": 0.28, "top_is": "the highest point of a pull or a band, as no saddle converged", "neighbours_at_the_top_Å": "O 2.36, O 2.38, O 2.48, O 2.69, O 2.69", "next_site_eV": 0.19, "neighbours_there_Å": "O 2.30, O 2.37, O 2.49, O 2.70, O 2.71", "guest_moves_Å": 2.1, "film's_largest_move_Å": 1.2, "lesser_sites_passed": 1}, {"top_eV": 0.57, "neighbours_at_the_top_Å": "O 2.32, O 2.37, O 2.42, O 2.44, O 2.44", "next_site_eV": 0.23, "neighbours_there_Å": "O 2.38, O 2.40, O 2.41, O 2.57", "guest_moves_Å": 3.0, "film's_largest_move_Å": 0.9}, {"top_eV": 0.44, "neighbours_at_the_top_Å": "O 2.33, O 2.40, O 2.50, O 2.53, O 2.57", "next_site_eV": 0.18, "neighbours_there_Å": "O 2.36, O 2.46, O 2.50, O 2.54, O 2.67", "guest_moves_Å": 0.2, "film's_largest_move_Å": 2.1}, {"top_eV": 0.61, "neighbours_at_the_top_Å": "O 2.12, O 2.17", "next_site_eV": 0.35, "neighbours_there_Å": "O 2.45, O 2.48, O 2.52, O 2.57, O 2.65", "guest_moves_Å": 3.6, "film's_largest_move_Å": 0.8}, {"top_eV": 0.46, "neighbours_at_the_top_Å": "O 2.38, O 2.51", "next_site_eV": 0.17, "neighbours_there_Å": "O 2.39, O 2.43, O 2.59", "guest_moves_Å": 2.1, "film's_largest_move_Å": 2.4, "lesser_sites_passed": 1}, {"top_eV": 0.33, "neighbours_at_the_top_Å": "O 2.34, O 2.46, O 2.63", "next_site_eV": 0.3, "neighbours_there_Å": "O 2.33, O 2.40, O 2.41", "guest_moves_Å": 2.4, "film's_largest_move_Å": 0.9}], "film's_bonds_changed_at_the_end": "none", "lasting_change_in_the_film_eV": 0.0}}, "cell 2": {"search": "265 pulls and 11 bands met 80 sites and 26 converged saddles, in 8,332 force calls, of which the last 3,742 gained little or nothing.", "barrier_eV": {"r²SCAN": 0.63, "r²SCAN+rVV10": 0.7, "PBEsol": 0.54, "HSE06": 0.41, "DD-PBE0": 0.54}, "r²SCAN": {"lowest_site": {"film's_bonds_changed": "none", "neighbours_Å": "O 2.33, O 2.38, O 2.47", "guest's_Bader_charge_e": 0.75, "cell's_moment_μB": 0, "highest_filled_level": {"over_the_film's_valence_edge_eV": -0.09, "share_on_the_guest": 0.71}, "film's_strain_energy_eV": 0.4, "atoms_within_3.6_Å_of_the_guest_xyz": "O 1.79 -1.19 -0.89; O -1.66 -0.71 1.54; O -0.10 2.27 0.96; O -0.14 1.85 -2.05; O -2.68 0.02 -0.66; O 1.96 2.04 -0.64; O 0.09 -1.09 -2.72; H 2.66 -1.30 -0.47; Si 1.67 -0.91 -2.51; Si -3.06 -0.78 0.69; Si 1.49 1.95 -2.18; Si 1.37 2.92 0.59; O 0.20 -1.93 2.81; H -0.70 1.82 -2.83; Si -1.27 -1.31 3.01; O 2.09 0.61 -2.86"}, "highest_top": {"distance_from_the_lowest_site_Å": 3.9, "film's_bonds_changed_since_then": "none", "neighbours_Å": "O 2.35, O 2.56", "guest's_Bader_charge_e": 0.81, "cell's_moment_μB": 0, "lowest_empty_level": {"over_the_film's_valence_edge_eV": 3.64, "share_on_the_guest": 0.61}, "film's_strain_energy_eV": 0.41, "atoms_within_3.6_Å_of_the_guest_xyz": "O 0.37 1.92 -1.30; O 1.27 0.45 2.18; H 1.22 2.15 -0.89; O -1.04 1.51 2.14; O 2.79 1.03 0.09; H 1.02 -2.88 0.75; O 0.25 -3.23 0.25; O 0.09 -0.64 -3.21; Si 0.12 1.06 3.20; Si 2.67 1.21 1.71; O 2.54 0.06 -2.34"}, "hops": [{"top_eV": 0.41, "neighbours_at_the_top_Å": "O 2.29, O 2.48, O 2.56, O 2.67", "next_site_eV": 0.19, "neighbours_there_Å": "O 2.47, O 2.56, O 2.58, O 2.64", "guest_moves_Å": 3.6, "film's_largest_move_Å": 1.7}, {"top_eV": 0.32, "neighbours_at_the_top_Å": "O 2.32, O 2.58, O 2.62", "next_site_eV": 0.18, "neighbours_there_Å": "O 2.31, O 2.38, O 2.61", "guest_moves_Å": 2.3, "film's_largest_move_Å": 1.5, "lesser_sites_passed": 2}, {"top_eV": 0.32, "neighbours_at_the_top_Å": "O 2.30, O 2.53, O 2.58", "next_site_eV": 0.15, "neighbours_there_Å": "O 2.48, O 2.52, O 2.59, O 2.65", "guest_moves_Å": 2.3, "film's_largest_move_Å": 0.6}, {"top_eV": 0.4, "neighbours_at_the_top_Å": "O 2.30, O 2.50, O 2.56", "next_site_eV": 0.04, "neighbours_there_Å": "O 2.31, O 2.36, O 2.49", "guest_moves_Å": 3.6, "film's_largest_move_Å": 1.6}, {"top_eV": 0.63, "neighbours_at_the_top_Å": "O 2.35, O 2.56", "next_site_eV": 0.07, "neighbours_there_Å": "O 2.42, O 2.44, O 2.56, O 2.58", "guest_moves_Å": 7.3, "film's_largest_move_Å": 1.4, "lesser_sites_passed": 1}, {"top_eV": 0.48, "neighbours_at_the_top_Å": "O 2.43, O 2.59", "next_site_eV": 0.36, "neighbours_there_Å": "O 2.37, O 2.43", "guest_moves_Å": 3.3, "film's_largest_move_Å": 1.4}], "film's_bonds_changed_at_the_end": "none", "lasting_change_in_the_film_eV": -0.04}}, "cell 3": {"search": "239 pulls and 8 bands met 56 sites and 27 converged saddles, in 7,258 force calls, of which the last 3,774 gained little or nothing.", "barrier_eV": {"r²SCAN": 0.71, "r²SCAN+rVV10": 0.7, "PBEsol": 0.63, "HSE06": 0.71, "DD-PBE0": 0.77}, "r²SCAN": {"lowest_site": {"film's_bonds_changed": "none", "neighbours_Å": "O 2.34, O 2.35, O 2.47, O 2.55", "guest's_Bader_charge_e": 0.75, "cell's_moment_μB": 0, "highest_filled_level": {"over_the_film's_valence_edge_eV": -0.18, "share_on_the_guest": 0.74}, "lowest_empty_level": {"over_the_film's_valence_edge_eV": 4.76, "share_on_the_guest": 0.34}, "film's_strain_energy_eV": 0.33, "atoms_within_3.6_Å_of_the_guest_xyz": "O -0.36 2.25 -0.53; O 1.12 -1.80 -1.01; O -1.40 -0.88 1.84; O 2.02 0.40 1.50; H 1.16 -2.64 -0.53; O -1.90 -2.51 -0.28; H 2.04 1.02 2.24; Si -1.66 -2.43 1.31; O 2.24 0.08 -2.34; Si 2.61 -1.25 -1.48; Si -1.34 2.42 -1.85; O -2.62 1.48 -1.57; Si 0.49 3.39 0.32; Si 3.08 -0.85 1.42; Si -0.86 -0.65 3.40; O -0.25 -3.17 1.64; O 0.56 2.99 1.88"}, "highest_top": {"distance_from_the_lowest_site_Å": 5.8, "film's_bonds_changed_since_then": "none", "neighbours_Å": "O 2.24, O 2.28, O 2.69", "guest's_Bader_charge_e": 0.74, "cell's_moment_μB": 0, "highest_filled_level": {"over_the_film's_valence_edge_eV": -0.76, "share_on_the_guest": 0.58}, "lowest_empty_level": {"over_the_film's_valence_edge_eV": 4.29, "share_on_the_guest": 0.45}, "film's_strain_energy_eV": 0.35, "atoms_within_3.6_Å_of_the_guest_xyz": "O 0.18 -1.57 -1.59; O 0.30 2.25 -0.22; O 1.75 -1.12 1.70; O -0.16 0.32 2.79; O 1.95 1.46 1.58; Si 1.46 0.25 2.53; Si -1.17 -1.28 -2.48; O -2.40 -1.45 -1.44; O -1.13 0.25 -2.98; Si 1.58 2.76 0.72; Si -1.08 3.05 -0.68; O -2.35 2.37 0.07; O 1.05 -3.20 0.25; Si 0.98 -3.01 -1.35; Si 1.47 -2.73 1.74"}, "hops": [{"top_eV": 0.63, "neighbours_at_the_top_Å": "O 2.31, O 2.31", "next_site_eV": 0.33, "neighbours_there_Å": "O 2.27, O 2.41, O 2.48", "guest_moves_Å": 4.7, "film's_largest_move_Å": 2.2, "lesser_sites_passed": 3}, {"top_eV": 0.5, "top_is": "the highest point of a pull or a band, as no saddle converged", "neighbours_at_the_top_Å": "O 2.23, O 2.25, O 2.42", "next_site_eV": 0.28, "neighbours_there_Å": "O 2.28, O 2.32, O 2.42", "guest_moves_Å": 3.0, "film's_largest_move_Å": 1.1}, {"top_eV": 0.71, "neighbours_at_the_top_Å": "O 2.24, O 2.28, O 2.69", "next_site_eV": 0.41, "neighbours_there_Å": "O 2.31, O 2.42, O 2.70", "guest_moves_Å": 4.9, "film's_largest_move_Å": 0.8, "lesser_sites_passed": 2}, {"top_eV": 0.6, "neighbours_at_the_top_Å": "O 2.44", "next_site_eV": 0.17, "neighbours_there_Å": "O 2.44, O 2.49, O 2.51", "guest_moves_Å": 4.2, "film's_largest_move_Å": 0.8}], "film's_bonds_changed_at_the_end": "none", "lasting_change_in_the_film_eV": -0.05}}}, "run_times": ["further relaxations at one charge, in r²SCAN at the searches' cutoff, in our DFT code, 3 runs (118 atoms): 49 to 58 s each on one H100.", "a stretch of the search for hops, in r²SCAN at the searches' cutoff, in our DFT code, 4 runs (118 atoms): 746 to 945 s each on one H100.", "bands that could complete a lower chain, in r²SCAN at the searches' cutoff, in our DFT code (118 atoms): 61 s on one H100.", "single points in r²SCAN, with the search for lower states, in our DFT code, 11 runs (117 to 118 atoms): 88 to 535 s each on 8 vCPUs (AMD EPYC 9755).", "single points in r²SCAN, then r²SCAN+rVV10, then PBEsol, with the search for lower states, in our DFT code, 9 runs (118 atoms): 106 to 179 s each on 8 vCPUs (AMD EPYC 9755).", "single points in HSE06, then DD-PBE0, with the search for lower states, in our DFT code, 9 runs (118 atoms): 15 to 19 s each on one H100.", "relaxations of the film with the guest taken out, in r²SCAN at the searches' cutoff, in our DFT code, 3 runs (117 atoms): 192 to 324 s each on 4 vCPUs (AMD EPYC 9755).", "single point with r²SCAN, then the RPA, in our DFT code, 3 runs (118 atoms): 51 to 52 s each on one H100."]}